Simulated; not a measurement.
{"formula": "Hf3MnFe8", "space_group": "R3m", "property": "magnetic ground state among collinear orders", "method": {"name": "r²SCAN", "program": "dft", "known_error": "On metals of V to Ni other than oxides and halides in our tests, it told rightly whether a magnet has a net moment or is an antiferromagnet in 82 of 96, made strong magnets' net moments 14% too large on average, and gave moments to 13 of 22 that have no magnetic order. Its competing phases and elements may have used any of our builds. Put on one zero, their energies agreed within 0.13 meV per atom in nine of ten, but about one magnetic run in fifty ended in another state."}, "notes": ["The moments are spins alone, and a site's is that within a sphere whose radius is about 0.4 of its atom's shortest bond.", "A label such as Hf1 counts that element's sites, in the structure's order.", "The values with spin–orbit coupling rest on a further run, with no atom moved and the spins started along c. All the others leave it out.", "The polarisation is averaged over about 0.1 eV.", "Moments that are too large can reverse the polarisation's sign, as they do in iron.", "In our tests r²SCAN made most magnetic metals' net moments too large, a few by over half. A weak moment can be several times too large, and even a large one may not be real."], "caution": "Some of these results are doubtful; see the notes after them.", "values": {"magnetic_order": "ferrimagnetic", "kind_of_order_is_decided_in_this_method": true, "net_moment_μB_per_formula_unit": 19.05, "magnetisation_T": 1.32, "site_moments_μB": {"Hf1": -0.59, "Hf2": -0.63, "Hf3": -0.56, "Mn": 3.65, "Fe1": 2.56, "Fe2": 2.47, "Fe3": 2.48, "Fe4": 2.44}, "spin_polarisation_at_fermi_level_percent": 5, "with_spin_orbit": {"sizes_of_spin_moments_μB": {"Hf": 0.59, "Mn": 3.65, "Fe": {"from": 2.46, "to": 2.57}}, "net_spin_moment_μB_per_formula_unit": 19.2}, "without_it_on_the_same_k_points": {"sizes_of_spin_moments_μB": {"Hf": 0.6, "Mn": 3.65, "Fe": {"from": 2.46, "to": 2.57}}, "net_spin_moment_μB_per_formula_unit": 19.17}, "list_of_orders": [{"order": "parallel spins on Mn, Fe1, Fe2, Fe3 and Fe4 with Hf1, Hf2 and Hf3 opposed", "energy_meV_per_magnetic_atom": 0}, {"order": "spins opposed in none of the Fe1–Fe4 pairs at 2.44 Å, none of the Fe1–Fe3 pairs at 2.46 Å, none of the Fe2–Fe3 pairs at 2.47 Å, all of the Fe2–Fe4 pairs at 2.47 Å and none of the Fe3–Mn pairs at 2.86 Å", "energy_meV_per_magnetic_atom": 83}, {"order": "spins opposed in all of the Fe1–Fe4 pairs at 2.44 Å, none of the Fe1–Fe3 pairs at 2.46 Å, none of the Fe2–Fe3 pairs at 2.47 Å, none of the Fe2–Fe4 pairs at 2.47 Å and none of the Fe3–Mn pairs at 2.86 Å", "energy_meV_per_magnetic_atom": 87}, {"order": "Fe opposed to Mn (spins opposed in none of the Fe1–Fe4 pairs at 2.44 Å, none of the Fe1–Fe3 pairs at 2.46 Å, none of the Fe2–Fe3 pairs at 2.47 Å, none of the Fe2–Fe4 pairs at 2.47 Å and all of the Fe3–Mn pairs at 2.86 Å)", "energy_meV_per_magnetic_atom": 106}]}, "structure": {"cell": {"a": 4.917, "c": 24.103}, "sites": [["Hf", "3a", 0, 0, 0], ["Hf", "3a", 0, 0, 0.1282], ["Hf", "3a", 0, 0, 0.5077], ["Mn", "3a", 0, 0, 0.629], ["Fe", "3a", 0, 0, 0.3156], ["Fe", "3a", 0, 0, 0.8157], ["Fe", "9b", 0.1673, 0.8327, 0.3985], ["Fe", "9b", 0.1672, 0.8328, 0.8996]], "relaxed_in": "r²SCAN", "starting_structure": "a calculated one, made by putting other elements into a structure from the Materials Project or the Crystallography Open Database and relaxing it with the learned potential PET-OMat"}, "ground_state": {"method": "r²SCAN", "program": "dft", "energy_above_hull_meV_per_atom": 0}, "notes_on_the_results": {"notes": ["By their coarse meshes of k-points, the list's energies can be several meV off.", "This is the lowest state found from 34 collinear starts. The list's distances and energies, per Mn or Fe atom, are from rougher runs with fewer k-points, on the structure relaxed from parallel spins. With the two compared states relaxed and with the full k-points, the best other state whose large spins aren't parallel lies 81 meV per Mn or Fe atom higher. The list leaves out further states, from +90 up."]}}